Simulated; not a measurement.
{"formula": "CsSbH2Cl8", "space_group": "P-1", "property": "point defect", "of": {"defect": "Cl vacancy", "site": ["Cl", "2i", 0.4527, 0.2182, 0.1073]}, "method": {"name": "DD-RSH-CAM supercell at one k-point, with the atoms held where r²SCAN+rVV10 left them after a search in PBEsol, and corrected for its size", "program": "VASP 6.6.1, with our DFT code for the band gap and the permittivities, and pydefect 0.10.1 for the correction", "known_error": "Seven anion vacancies' levels were 0.2 eV from measured ones on average."}, "notes": ["Charges from +1 to −3 were calculated, in a supercell of 48 atoms whose images lie 10.8 Å apart. There, at one mean-value k-point, away from Γ, VASP relaxed 14 defect structures with PBEsol, and then, with r²SCAN+rVV10, the best at each charge that the defect held. A relaxation stops, often at its first step in the second functional, once it is predicted to gain under 4 meV more in the first or 8 meV in the second, and that gain is counted. One that runs out of steps may have up to 50 meV left. The size correction (after Kumagai and Oba) uses a static permittivity of 4.1 to 5.5 by axis. Of three sites it is on the one that is lowest at a charge of +1, by 0.15 and 0.18 eV in PBEsol. Its other charges were started only there, and on another site its levels may differ. Of the four sites that Cl has, only three were calculated.", "A charge more negative than −1 would be unusual for this defect, and isn't counted.", "The remaining notes are on the crystal's structure and ground state.", "The gap of a halide in r²SCAN+rVV10 is typically 25 to 35% too narrow, by our tests."], "caution": "Some of these results are doubtful; see the notes after them.", "values": {"host_band_gap_eV": 5.49, "stable_charges": [1, 0, -1], "further_charges_may_be_stable": true, "transition_levels": [{"charges": "+1/0", "above_valence_band_eV": 3.78, "below_conduction_band_eV": 1.71}, {"charges": "0/-1", "above_valence_band_eV": 4.04, "below_conduction_band_eV": 1.45}]}, "structure": {"cell": {"a": 6.291, "b": 6.366, "c": 8.009, "alpha": 75.46, "beta": 82.4, "gamma": 81.78}, "sites": [["Cs", "1a", 0, 0, 0], ["Sb", "1g", 0, 0.5, 0.5], ["H", "2i", 0.3918, 0.1917, 0.2722], ["Cl", "2i", 0.1089, 0.5453, 0.7629], ["Cl", "2i", 0.2154, 0.1492, 0.5417], ["Cl", "2i", 0.3016, 0.6706, 0.3413], ["Cl", "2i", 0.4527, 0.2182, 0.1073]], "relaxed_in": "r²SCAN+rVV10", "starting_structure": "a calculated one from the Alexandria database"}, "ground_state": {"method": "r²SCAN+rVV10", "program": "our DFT code", "energy_above_hull_meV_per_atom": 10, "magnetic_order": "none"}, "notes_on_the_results": {"notes": ["VASP then ran DD-RSH-CAM on six of the defect's structures and on the perfect cell, with the atoms held. Those are the states that were stable in r²SCAN or might become so, and the hybrid hasn't tested any other charge. The valence-band top is the perfect cell's highest level, moved by r²SCAN's step from its k-point to the true top, and the gap of 5.5 eV is DD-RSH-CAM's by our DFT code. These values leave out spin–orbit coupling, which hardly changes the ground state's gap. DD-RSH-CAM's share of exact exchange falls from 100% at short range to 35% at long range, which is the inverse of the crystal's electronic permittivity, and is half way between at 0.4 Å.", "As the Fermi level rises through the gap, the defect's charge seems to go from +1 to 0, then −1, then −2. (+1/0) lies 3.78 eV above the valence-band top and 1.71 eV below the conduction-band bottom. (0/−1) lies 4.04 eV above the valence-band top and 1.45 eV below the conduction-band bottom. (−1/−2) isn't settled, and came out 5.43 eV above the valence-band top and 0.06 eV below the conduction-band bottom.", "Counting from the valence-band top, the study from r²SCAN+rVV10's energies, in HSE06's gap of 3.4 eV, has (+1/0) at 1.45 eV; (0/−1) unsettled at 3.15 eV. That puts (+1/0) 1.94 eV below HSE06's conduction-band bottom. That study's energy at a charge of 0 isn't plain r²SCAN's, whose self-interaction tends to spread a carrier. The trapped electron's energy is taken from its orbital, as calculated in the same structure without that carrier. Not all of that study's levels are settled.", "At a charge of +1, one H atom nearby moves 2.0 Å away from the site, and then has 1 Cl at 1.35 Å. At a charge of 0, with one unpaired electron and 93% of the atoms' spin on one Sb and four Cl, one H atom nearby moves 2.1 Å away from the site, and then has 1 Cl at 1.31 Å. At a charge of −1, one Cl atom nearby moves 2.6 Å, to lie between two empty sites, and then has 1 H at 1.37 Å. At a charge of −2, with one unpaired electron and 98% of the atoms' spin on one Sb and six Cl, one Cl atom nearby moves 3.3 Å, into the empty site (so that the vacancy is then on that atom's site), and then has 1 H at 1.35 Å.", "At a charge of 0, DD-RSH-CAM leaves a force of 1.4 eV/Å, net of any in the perfect cell, on an atom, so that state might gain up to some tenths of an eV by relaxing. With self-interaction taken out, the study in r²SCAN traps an electron 1.94 eV from the conduction-band bottom, at a charge of 0. Methods can differ by half an eV or more on such a carrier, even on one structure.", "That near the conduction-band bottom, and at so high a charge, (−1/−2) may not lie in the gap at all, given the error of the correction for the cell's size. At a charge of −2 the defect has more electrons than its kind usually holds. The extra electrons may be trapped on the host's atoms beside it, and no run shows whether they would be lower if trapped far away.", "At a charge of −2 the vacancy has moved from the site that is named to a neighbouring one, which may be of another kind. Only the nearest neighbours are listed, so longer bonds may be left out.", "In the study in r²SCAN, the last electron at a charge of −1 is bound hardly more deeply, if at all, than one that traps itself in the perfect crystal, which gains 0.70 eV with its self-interaction avoided. So it may belong or pass to the host, and that charge may not be stable."]}, "run_times": {"this_property": ["Our DFT code, r²SCAN DFPT permittivity and Born charges with their ground state (12 atoms, 60 k-points, further k-points of its own for the field's response): 13 s on 16 vCPUs (AMD EPYC).", "Our DFT code, RPA@r²SCAN dielectric matrix at one q-point with its ground state (12 atoms, 2 k-points, 1,275 empty bands, 150 eV screening cutoff): 43 s on 16 vCPUs (Intel Xeon).", "Our DFT code, DD-RSH-CAM single point (12 atoms, 45 k-points): 2.8 min on 16 vCPUs (Intel Xeon).", "Our DFT code, DD-RSH-CAM's screened stand-in single point with band energies (12 atoms, 45 k-points, bands at 6 k-points): 6.4 min on 16 vCPUs (Intel Xeon).", "Our DFT code, r²SCAN single point (12 atoms, 45 k-points): 7 s on 4 vCPUs (AMD EPYC).", "Our DFT code, r²SCAN single point (12 atoms, 144 k-points): 7 s on 16 vCPUs (AMD EPYC).", "Our DFT code, r²SCAN single point with band energies, 2 runs (12 atoms, 45 k-points): 6 s (bands at 145 k-points) and 8 s (bands at 67 k-points) on 16 vCPUs.", "Our DFT code, r²SCAN single point with band energies, 2 runs (12 atoms): 24 s (45 k-points, bands at 30 k-points) and 31 s (75 k-points, bands at 4 k-points) on 4 vCPUs (Intel Xeon).", "Our DFT code, HSE06 single point with band energies (12 atoms, 45 k-points, bands at 6 k-points): 2.8 min on 16 vCPUs (Intel Xeon).", "Our DFT code, r²SCAN DFPT Γ-point phonons, permittivity and Born charges with their ground state (12 atoms, 60 k-points, further k-points of its own for the field's response): 40 s on 16 vCPUs (AMD EPYC).", "pydefect, finite-size charge corrections, 23 runs: 2 to 4 s each on 4 vCPUs (AMD EPYC), summing to 66 s.", "Its runs, timed or not, include those on the perfect crystal, and the semilocal search for the defect's structures."]}}